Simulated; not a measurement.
{"material": "amorphous SiO₂/largely crystalline HfO₂ with an oxide layer of 75% Lu and 25% Nb", "family": "dipole layers between amorphous silica and largely crystalline hafnia", "design": {"dopant": "Lu", "codopant": "Nb", "share": 25}, "added_cations_1e14_per_cm2": {"Lu": 5.44, "Nb": 1.81}, "method": "Learned potentials made this structure. NEP89 quenched the two films, and PET-MAD relaxed them, and then, with every mass set to 25 u, melted the middle of the stack at 5000 K, held it at 3200 K for 4.5 ps, cooled it to 1400 K in 9 ps and then to 100 K, and relaxed it. r²SCAN at 500 eV (PAW, Γ point, dipole correction) then relaxed it for up to 12 steps, towards 0.12 eV/Å. Atoms tagged 0 stayed where the potentials put them, and those tagged 2 moved as one body. The undoped stacks' and crystalline oxides' values were calculated beforehand in the DFT code, with the same PAW files. A threshold shift is the vacuum step of a blank, which is the same stack with a layer of HfO₂, less this stack's.", "check_against_measurements": "This method missed its check: for six elements, differences between mean shifts were 0.32 V off, where 0.25 was allowed and predicting no change gives 0.44. That supports a large change's direction, and not its size. The other quantities are unchecked. No measured shift was compared for Lu. No measured shift was compared for Nb.", "limits": "There is no silicon channel, gate metal or fixed charge, and the layer was put at the interface by hand. The potentials have no explicit long-range electrostatics. PET-MAD's energies favour large dipoles more than r²SCAN's do, so it probably exaggerates differences between layers. The slab's free faces can set its gap. The melt's height is fixed by an assumed volume for each oxide, which the added thickness mostly repeats.", "note": "This is one small glass. Its step scatters from glass to glass by 0.6 to 1.2 V, depending on the layer, so only the mean of many is a prediction. A state's shares are as the DFT code divides it among the atoms, and another division would give other shares.", "zero_of_the_shifts": "The blank only adds HfO₂ to HfO₂, which should shift nothing, yet its vacuum step lies 0.26 ± 0.05 V from that of the stack with no layer, for an unknown cause. So the zero of these shifts is unsure by about that much, and those from the blank were mostly more negative than the measured ones. This layer's mean shift is negative from the blank and positive from the stack with no layer, so the calculation doesn't show which way it moves a threshold.", "threshold_shift_of_all_cells_V": {"mean": -0.088, "standard_error": 0.078, "cells": 126, "mean_from_the_stack_with_no_layer": 0.186}, "r2SCAN": {"vacuum_step_hafnia_less_silica_eV": -1.467, "slab_gap_eV": 3.337, "highest_filled_state_shares": {"O": 0.86, "Si": 0.0, "Hf": 0.0, "Nb": 0.0, "Lu": 0.14}, "lowest_empty_state_shares": {"O": 0.33, "Si": 0.01, "Hf": 0.03, "Nb": 0.61, "Lu": 0.02}, "threshold_shift_V": -0.391, "largest_force_left_eV_per_angstrom": 0.103, "dopants": {"Lu": {"effective_coordination_number": 4.75, "oxygen_bond_angstrom": 2.185, "share_of_its_oxygens_on_Si": 0.33, "share_of_its_oxygens_on_Hf": 0.5}, "Nb": {"effective_coordination_number": 4.62, "oxygen_bond_angstrom": 1.91, "share_of_its_oxygens_on_Si": 0.3, "share_of_its_oxygens_on_Hf": 0.5}}, "Si_O_Si_bridges": 44, "oxygens_on_one_Si": 8, "O_O_bonds": 0}, "structure_from_the_learned_potentials": {"cell_angstrom": [10.5, 10.5, 30.0], "elements": "O O Si O Si O O O O O Si Si O O O O O O O Si O O Si O O O O O Si O O O O Si O Si O Si O O Si O O O Si O O O Si O Si Si Si Si Si O O O O O O O O O Si Si Si Si O Si O Si Hf O O O Hf Hf O O O O O O Hf Hf O O O O O O O O O O O O O O O Hf Hf O O Hf Hf O O Hf Hf O O O Hf O O Hf Hf Hf O Hf O O O O O Hf O O Hf Hf O Hf O O O O Hf Hf O O Hf Hf Nb Lu O O O Lu O Lu O O O O O O O Lu O O Nb Lu Lu O", "tags": "0001001101111000001110110011010100000101011001001011111111001111100000001122122121212221211112212222221121111222212211221121211222112111121211121111111111111111111111", "positions_angstrom": [[3.497, 2.172, 6.593], [4.709, 10.22, 8.92], [0.591, 2.062, 8.955], [7.411, 2.58, 9.498], [2.102, 1.363, 6.603], [1.678, 7.81, 5.495], [0.706, 2.11, 10.522], [4.063, 3.186, 12.143], [9.574, 1.588, 8.611], [8.258, 0.602, 10.945], [7.106, 4.061, 10.023], [9.736, 5.052, 11.572], [6.067, 4.366, 11.21], [1.025, 2.388, 5.938], [9.637, 4.157, 6.686], [4.038, 8.484, 6.147], [7.383, 0.137, 8.562], [5.687, 0.768, 6.753], [4.736, 7.686, 11.144], [4.584, 4.674, 11.767], [0.02, 5.922, 10.443], [10.448, 8.305, 9.228], [4.626, 1.026, 9.897], [8.508, 4.458, 10.731], [1.365, 6.654, 7.876], [8.922, 6.267, 8.307], [8.45, 7.473, 10.704], [2.328, 7.695, 10.133], [2.509, 8.99, 6.253], [6.45, 9.37, 11.866], [2.26, 10.498, 5.728], [3.254, 1.085, 10.766], [4.19, 7.248, 8.524], [8.236, 1.189, 9.43], [9.948, 6.637, 5.96], [6.011, 10.142, 7.894], [7.526, 5.428, 6.266], [3.78, 6.97, 10.072], [5.747, 3.474, 6.668], [7.066, 0.901, 13.392], [4.978, 2.168, 7.208], [9.317, 6.083, 12.761], [0.028, 3.85, 12.35], [4.911, 2.234, 8.851], [9.001, 5.64, 6.815], [6.864, 7.026, 12.775], [5.216, 6.1, 6.628], [1.629, 1.094, 8.152], [0.412, 2.251, 12.077], [0.963, 3.523, 8.315], [5.648, 8.083, 12.395], [9.56, 6.988, 9.618], [3.634, 0.837, 15.009], [3.332, 1.771, 12.241], [8.409, 7.402, 12.347], [3.759, 5.405, 10.534], [4.404, 5.494, 13.127], [1.883, 2.317, 12.779], [6.573, 4.87, 8.721], [2.074, 9.091, 7.806], [8.735, 1.983, 14.946], [5.727, 1.164, 11.074], [10.162, 1.073, 12.739], [3.791, 0.725, 13.373], [6.916, 0.402, 11.877], [6.244, 4.941, 7.114], [4.938, 7.596, 7.156], [1.471, 7.997, 8.801], [6.199, 8.6, 7.428], [1.042, 6.544, 6.277], [1.518, 5.007, 5.993], [0.704, 3.779, 6.713], [1.18, 6.371, 18.874], [0.932, 2.798, 20.581], [6.385, 6.57, 22.689], [9.885, 4.047, 22.5], [7.77, 1.444, 19.174], [8.134, 5.455, 22.982], [8.13, 9.334, 24.435], [5.382, 7.725, 19.642], [6.385, 4.046, 22.498], [8.164, 5.308, 20.88], [2.884, 6.57, 22.691], [7.671, 1.888, 17.142], [4.634, 5.456, 22.982], [1.133, 0.207, 22.967], [8.137, 6.895, 24.502], [8.22, 0.116, 20.721], [9.884, 1.327, 22.682], [2.886, 4.782, 18.521], [3.275, 4.774, 15.838], [4.498, 2.366, 17.473], [3.13, 2.132, 19.758], [4.632, 9.335, 24.439], [4.634, 6.894, 24.505], [1.215, 5.286, 20.797], [6.381, 9.298, 22.486], [4.632, 4.081, 24.451], [9.884, 6.573, 22.68], [4.632, 1.639, 24.496], [9.884, 9.301, 22.484], [6.385, 8.045, 24.072], [6.494, 4.234, 20.338], [4.625, 10.297, 20.751], [2.884, 9.296, 22.485], [4.729, 6.419, 18.316], [9.814, 4.034, 20.289], [1.126, 10.461, 20.866], [8.35, 6.719, 15.596], [1.133, 5.455, 22.98], [9.884, 8.043, 24.067], [1.135, 4.081, 24.452], [1.134, 1.639, 24.498], [6.085, 5.035, 18.594], [2.884, 8.044, 24.072], [2.883, 1.322, 22.68], [10.235, 4.984, 18.603], [4.579, 0.921, 19.011], [9.884, 2.789, 24.08], [6.384, 2.788, 24.078], [2.994, 7.296, 18.927], [1.17, 1.267, 19.285], [8.133, 4.081, 24.454], [2.746, 10.357, 18.576], [2.882, 4.046, 22.496], [6.384, 10.375, 18.738], [4.562, 4.94, 20.843], [4.632, 0.206, 22.966], [1.129, 6.894, 24.502], [6.384, 1.322, 22.684], [9.906, 2.475, 16.597], [2.764, 3.947, 20.472], [8.134, 1.639, 24.5], [9.878, 9.174, 20.307], [0.861, 7.472, 17.215], [5.944, 2.299, 19.679], [0.818, 7.832, 20.202], [1.132, 9.334, 24.438], [1.173, 9.554, 16.755], [8.134, 0.209, 22.966], [0.236, 4.024, 15.62], [5.202, 0.893, 15.508], [6.572, 9.079, 20.33], [2.884, 2.788, 24.076], [3.056, 3.349, 17.057], [6.785, 7.859, 15.283], [5.075, 7.09, 16.461], [8.137, 2.916, 20.45], [8.258, 8.127, 19.996], [10.385, 6.692, 15.395], [4.954, 8.23, 13.84], [9.616, 10.311, 14.258], [0.03, 10.035, 18.546], [1.465, 2.462, 17.548], [0.346, 8.803, 15.125], [7.689, 9.877, 15.614], [8.834, 8.662, 13.191], [0.143, 0.704, 16.096], [2.844, 10.133, 15.728], [3.676, 6.649, 14.688], [1.663, 6.172, 14.211], [9.745, 2.125, 18.695], [7.108, 1.096, 15.418], [1.79, 4.089, 14.254], [2.812, 8.937, 20.292], [2.917, 2.297, 15.276]]}, "structure_after_r2SCAN": {"cell_angstrom": [10.5, 10.5, 30.0], "elements": "O O Si O Si O O O O O Si Si O O O O O O O Si O O Si O O O O O Si O O O O Si O Si O Si O O Si O O O Si O O O Si O Si Si Si Si Si O O O O O O O O O Si Si Si Si O Si O Si Hf O O O Hf Hf O O O O O O Hf Hf O O O O O O O O O O O O O O O Hf Hf O O Hf Hf O O Hf Hf O O O Hf O O Hf Hf Hf O Hf O O O O O Hf O O Hf Hf O Hf O O O O Hf Hf O O Hf Hf Nb Lu O O O Lu O Lu O O O O O O O Lu O O Nb Lu Lu O", "tags": "0001001101111000001110110011010100000101011001001011111111001111100000001122122121212221211112212222221121111222212211221121211222112111121211121111111111111111111111", "positions_angstrom": [[3.497, 2.172, 6.593], [4.709, 10.22, 8.92], [0.591, 2.062, 8.955], [7.404, 2.578, 9.466], [2.102, 1.363, 6.603], [1.678, 7.81, 5.495], [0.776, 2.137, 10.51], [3.964, 3.276, 12.116], [9.574, 1.588, 8.611], [8.274, 0.628, 10.939], [7.117, 4.051, 10.014], [9.753, 5.031, 11.552], [6.082, 4.347, 11.212], [1.025, 2.388, 5.938], [9.637, 4.157, 6.686], [4.038, 8.484, 6.147], [7.383, 0.137, 8.562], [5.687, 0.768, 6.753], [4.803, 7.733, 11.109], [4.606, 4.723, 11.752], [0.027, 5.92, 10.43], [10.448, 8.305, 9.228], [4.635, 1.028, 9.894], [8.533, 4.413, 10.717], [1.365, 6.654, 7.876], [8.922, 6.267, 8.307], [8.438, 7.455, 10.688], [2.341, 7.722, 10.137], [2.509, 8.99, 6.253], [6.514, 9.429, 11.874], [2.26, 10.498, 5.728], [3.265, 1.095, 10.761], [4.19, 7.248, 8.524], [8.236, 1.189, 9.43], [9.948, 6.637, 5.96], [6.011, 10.142, 7.894], [7.526, 5.428, 6.266], [3.801, 7.013, 10.075], [5.747, 3.474, 6.668], [7.106, 1.03, 13.366], [4.978, 2.168, 7.208], [9.302, 6.05, 12.735], [0.092, 3.853, 12.32], [4.911, 2.234, 8.851], [9.001, 5.64, 6.815], [6.902, 7.108, 12.815], [5.216, 6.1, 6.628], [1.629, 1.094, 8.152], [0.45, 2.245, 12.062], [0.963, 3.523, 8.315], [5.683, 8.157, 12.377], [9.564, 6.985, 9.612], [3.85, 0.907, 14.958], [3.359, 1.796, 12.225], [8.454, 7.402, 12.33], [3.786, 5.45, 10.524], [4.465, 5.561, 13.104], [1.892, 2.226, 12.827], [6.573, 4.87, 8.721], [2.074, 9.091, 7.806], [8.927, 2.016, 14.83], [5.735, 1.2, 11.067], [10.158, 1.05, 12.636], [3.964, 0.79, 13.324], [6.942, 0.471, 11.878], [6.244, 4.941, 7.114], [4.938, 7.596, 7.156], [1.471, 7.997, 8.801], [6.199, 8.6, 7.428], [1.042, 6.544, 6.277], [1.518, 5.007, 5.993], [0.704, 3.779, 6.713], [1.552, 6.537, 18.835], [1.253, 2.984, 20.453], [6.722, 6.75, 22.604], [10.222, 4.227, 22.414], [8.094, 1.611, 19.094], [8.472, 5.634, 22.896], [8.468, 9.514, 24.35], [5.803, 7.891, 19.477], [6.722, 4.225, 22.412], [8.495, 5.494, 20.796], [3.222, 6.749, 22.605], [7.946, 2.016, 17.057], [4.971, 5.635, 22.896], [1.47, 0.387, 22.882], [8.475, 7.075, 24.416], [8.545, 0.301, 20.649], [10.221, 1.506, 22.596], [3.205, 4.941, 18.446], [3.401, 4.874, 15.744], [4.838, 2.563, 17.37], [3.45, 2.322, 19.626], [4.969, 9.515, 24.353], [4.972, 7.074, 24.419], [1.557, 5.46, 20.731], [6.719, 9.478, 22.4], [4.97, 4.261, 24.365], [10.222, 6.752, 22.594], [4.97, 1.819, 24.41], [10.222, 9.481, 22.398], [6.722, 8.224, 23.986], [6.826, 4.402, 20.25], [4.96, 10.482, 20.661], [3.222, 9.475, 22.399], [5.055, 6.542, 18.266], [10.144, 4.246, 20.208], [1.445, 10.655, 20.777], [8.53, 6.855, 15.603], [1.471, 5.635, 22.894], [10.222, 8.222, 23.981], [1.472, 4.261, 24.366], [1.471, 1.818, 24.412], [6.432, 5.169, 18.498], [3.222, 8.224, 23.987], [3.221, 1.502, 22.594], [10.579, 5.185, 18.529], [4.914, 1.103, 18.903], [10.222, 2.968, 23.994], [6.721, 2.968, 23.992], [3.365, 7.437, 18.968], [1.489, 1.436, 19.175], [8.47, 4.261, 24.368], [3.081, 10.536, 18.496], [3.22, 4.225, 22.411], [6.71, 10.55, 18.646], [4.893, 5.131, 20.745], [4.97, 0.386, 22.88], [1.467, 7.074, 24.416], [6.721, 1.502, 22.598], [10.111, 2.529, 16.473], [3.094, 4.114, 20.39], [8.471, 1.819, 24.414], [10.205, 9.346, 20.232], [1.267, 7.555, 17.131], [6.262, 2.468, 19.62], [1.137, 8.008, 20.124], [1.47, 9.514, 24.352], [1.392, 9.64, 16.658], [8.471, 0.388, 22.881], [0.372, 4.121, 15.52], [5.391, 0.909, 15.51], [6.904, 9.263, 20.234], [3.221, 2.968, 23.99], [3.334, 3.472, 16.985], [6.954, 7.942, 15.183], [5.262, 7.15, 16.376], [8.484, 3.113, 20.319], [8.594, 8.319, 19.905], [10.571, 6.686, 15.449], [4.972, 8.346, 13.797], [9.759, 10.293, 14.213], [0.357, 10.163, 18.459], [1.736, 2.587, 17.418], [0.49, 8.819, 15.108], [7.882, 9.964, 15.532], [8.933, 8.668, 13.134], [0.378, 0.782, 15.972], [3.037, 10.191, 15.631], [3.748, 6.768, 14.664], [1.759, 6.233, 14.13], [10.051, 2.219, 18.571], [7.296, 1.194, 15.362], [1.952, 4.15, 14.162], [3.128, 9.151, 20.212], [3.181, 2.386, 15.219]]}, "run_times": ["melt and quench of 2 cells with the learned potential PET-MAD, 64 runs (166 atoms): 3,004 to 6,030 s each on 4 vCPUs (AMD EPYC).", "r²SCAN relaxation, 127 runs (166 atoms): 113 to 1,209 s each on 16 vCPUs (AMD EPYC, Intel Xeon).", "HSE06 single point, 4 runs (166 atoms): 428 to 587 s each on 16 vCPUs (AMD EPYC)."]}